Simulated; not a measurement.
{"formula": "Ba2In2Sb2P", "space_group": "P-1", "property": "Bader charges", "method": {"name": "r²SCAN+rVV10, with Bader's analysis of the density", "program": "our DFT code", "known_error": "In our tests on over 100 crystals, our DFT code's and VASP's mean charges of an element differed by 0.01 e in the median, and by about 0.3 e at most, in perchlorates, where our DFT code's match a calculation with all the electrons."}, "notes": ["A Bader charge is not an oxidation state: in a salt it's usually smaller, and in an alloy it also counts how the atoms share the space.", "Our own script averages the atoms' charges, and gives any maximum of the density on a bond between two like atoms of a non-metal or metalloid to those atoms.", "Electrons between the atoms, as in an electride, count as an atom's unless the density has a maximum there.", "The values leave out spin–orbit coupling."], "structure": {"cell": {"a": 4.314, "b": 6.784, "c": 8.418, "alpha": 109.75, "beta": 91.2, "gamma": 107.04}, "sites": [["Ba", "2i", 0.4836, 0.9889, 0.7272], ["In", "2i", 0.2282, 0.4264, 0.1079], ["Sb", "2i", 0.1645, 0.4202, 0.6174], ["P", "1a", 0, 0, 0]], "relaxed_in": "r²SCAN+rVV10", "starting_structure": "a calculated one from the Alexandria database"}, "values": {"mean_charges_e": {"Ba": 1.27, "In": 0.25, "Sb": -0.79, "P": -1.46}, "mean_basin_volumes_Å3": {"Ba": 28.5, "In": 26.2, "Sb": 39.6, "P": 31.2}}, "ground_state": {"method": "r²SCAN+rVV10", "program": "our DFT code", "energy_above_hull_meV_per_atom": 115, "magnetic_order": "none"}, "run_times": {"this_property": ["Our DFT code, r²SCAN+rVV10 single point with Bader charges (7 atoms, 420 k-points): 25 s on 16 vCPUs (Intel Xeon)."]}}